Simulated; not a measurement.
{"fragment": "HI", "formula": "HI", "covered_by": "CH2CHCHCH2*, 2 in the cell, or 1.8 a nm²", "face": "Mo(110)", "about": "Part of a network of reactions for the thermal atomic layer deposition of Mo on itself. The slab was cut from the crystal at rev-vdW-DF2's lattice (a = 3.149 Å), and is 6.7 Å thick, with its lowest 50% of atoms held. In rev-vdW-DF2's tests of this slab with Cl, CO and an adatom, a finer k-mesh than the energies' moved an energy of adsorption by up to 0.03 eV (1.5%), a wider cell (where the site was the same) by 0.02 eV (0.8%), and more held layers by 0.02 eV (0.9%), where the percentages are of those energies' mean size. ", "method": "Plane-wave PAW DFT in our DFT code. rev-vdW-DF2 made the structures and vibrations, from starts that learned potentials proposed, and r²SCAN+rVV10, optB88-vdW and RPBE are single points on those structures. optB88-vdW is close kin to rev-vdW-DF2, so their agreement shows little. RPBE has no dispersion, so it binds large fragments too weakly, to the slab and to each other. A star marks what is adsorbed. Energies are electronic, with no zero-point energy unless they say so. PET-MAD ran with D3 dispersion. The slab is Mo64, with its lowest 32 atoms held, in a cell of 1.12 nm² by 22.5 Å, with a dipole correction. Its k-mesh is 2×2 shifted for structures and 3×3 for energies, which are extrapolated from a Gaussian smearing of 0.2 eV. Each energy had a search for lower electronic states. rev-vdW-DF2's also tested for a magnet, and the other methods have spin only where it found one. In a bond or a structure the slab's atoms are marked (s) and the layer's (l), and z is from the slab's highest atom under the layer alone. Atoms count as bonded within 1.22 times the sum of their covalent radii plus 0.1 Å, and hollows of different stacking aren't told apart. Wavenumbers are with the slab held still, so by the reduced mass the stretch of a bond to one of its atoms is too low, by up to about half where that atom is much the lighter. The layer is held still too, so the stretch of a heavy atom's bond to one of its light atoms can be several times too low. The layer's copies are spectators, and whatever the equation names is added to them. Every structure has that same count, which stay whole on the slab but are arranged anew, and its energy is taken against the layer alone, as its own search arranged it, which needn't be the lowest way. What is added can squeeze the spectators into the rest of a small cell, which can cost more than on a wide face at this coverage. Only a metal atom that is added, bare or in a complex, may bond to spectators, and not if one of its ligands is their like. Any other bond to one counts as another species, and so as another step. Whether such a layer would form, or last at a process's temperature, isn't tested here.", "the_layer_alone_in_rev-vdW-DF2": {"copies_by_their_bonds": {"C to 2 Mo (×4); H to 1 Mo": 1, "C to 1 Mo; C to 2 Mo (×2); C to 3 Mo; H to 1 Mo (×2)": 1}}, "known_errors": ["Against 9 binding energies of H, O and small molecules on Ru, Rh and Ir, derived from measurements, the mean absolute error was 0.33 eV (29% of the mean size) in rev-vdW-DF2, 0.49 (43%) in r²SCAN+rVV10, 0.33 (29%) in optB88-vdW and 0.29 (25%) in RPBE. In rev-vdW-DF2, all of them were too strong. RPBE's error is mostly that of NH₃ and two alkanes, which it binds too weakly or not at all. In rev-vdW-DF2, 7 differences between them of over 0.2 eV (0.61 on average) were 25% off, and 100% had the right sign. So rev-vdW-DF2 missed our pass mark (0.2 eV and 25%, with differences under 50% off and 85% right in sign). Trends between faces are barely tested. No measured case had a halogen, a precursor or a large ligand, or was on Mo or a compound.", "That check is of clean faces. Among spectators only two values were checked, water's binding among O on Ru and CO's barrier to burning among O on Rh (with 0.44 of a layer, against the measured 0.5), and the mean absolute error was 0.18 eV (20% of the mean size) in rev-vdW-DF2, 0.33 (37%) in r²SCAN+rVV10, 0.18 (21%) in optB88-vdW and 0.27 (30%) in RPBE. These are too few for a pass.", "A lower arrangement may exist. A fragment that is no step's reactant has seldom had such a start.", "Of 161 random states and tops on covered faces, a search twice as long from another seed found one lower by over 0.1 eV for 29 (18%), by 1.12 eV at most, and only a higher one for 25. It found one for 1 of the 2 that had none.", "In 14 random cases with no spin in the narrower cells, VASP's r²SCAN+rVV10 gave the saddles' heights over their two ends within 0.008 eV of this program's on average (1.0% of their mean size), and 0.04 eV at worst."], "search": "The learned potential PET-MAD relaxed 72 starts, and then 32 changes to the lowest. Some were set aside, as it broke up (33 starts). Another learned potential relaxed the lowest again. DFT relaxed 5 of the proposed structures.", "reaction": "HI(g) → HI*", "its_energy_eV": {"covered": {"rev-vdW-DF2": -0.86, "r²SCAN+rVV10": -0.93, "optB88-vdW": -0.84, "RPBE": -0.16, "range": "0.77 eV, 110% of their mean size (0.09 eV without RPBE)", "signs": "agree"}, "clean": {"rev-vdW-DF2": -0.91, "r²SCAN+rVV10": -1.01, "optB88-vdW": -0.89, "RPBE": -0.32}}, "rise_from_the_clean_face_eV": {"rev-vdW-DF2": 0.06, "r²SCAN+rVV10": 0.07, "optB88-vdW": 0.05, "RPBE": 0.15, "range": "0.10 eV, of values near zero (0.02 eV without RPBE)", "signs": "agree"}, "in_rev-vdW-DF2": {"bonded": "I to 3 Mo", "bonded_on_the_clean_face": "I to 2 Mo", "bonds_to_the_slab_Å": {"I1–Mo(s)": [2.82, 2.83, 3.32]}, "own_bonds_Å": {"I1–H2": 1.8}, "bader_charge_e": -0.23, "bader_charges_e": {"I1": -0.07, "H2": -0.16}, "work_function_eV": {"the_layer_alone": 3.87, "with_it": 3.76}, "wavenumbers_cm-1": "54 63 108 305 469 1246", "to_the_nearest_spectators_Å": ["H2–H(l) 1.94", "I1–H(l) 3.96"], "structure_Å": "I1 0.00 0.00 2.31; H2 0.06 -1.48 3.32; Mo(s) -1.42 -0.38 -0.09; Mo(s) 1.40 -0.50 -0.10; Mo(s) 0.46 2.13 -0.20; H(l) -0.86 -3.01 2.55; H(l) 3.84 -0.94 2.03"}, "doubts": ["Some of these results are doubtful; see the notes after them."], "notes_on_the_results": {"doubts": ["In rev-vdW-DF2 1 of 5 starts of HI* on the clean face didn't stay as they were. The lowest of those became H* + I*, 2.49 eV below the given state, which may be short-lived."]}, "run_times": ["a search for a fragment's layers with the learned potential PET-MAD (114 atoms): 840 s on 16 vCPUs (AMD EPYC).", "anneals by molecular dynamics, and relaxations with a learned potential, and not DFT (84 atoms): 120 s on one shared H100.", "relaxations with a learned potential, and not DFT, 2 runs (84 to 86 atoms): 2 s each on one shared H100.", "rev-vdW-DF2 relaxation of a slab in our DFT code, 10 runs (84 to 86 atoms): 74 to 280 s each on 16 vCPUs (AMD EPYC, Intel Xeon).", "rev-vdW-DF2 single point on a slab in our DFT code, with a search for lower electronic states, 5 runs (84 to 86 atoms): 33 to 852 s each on 16 vCPUs (AMD EPYC, Intel Xeon).", "a search for a fragment's poses with the learned potential PET-MAD (66 atoms): 102 s on 16 vCPUs (AMD EPYC).", "a search for a fragment's poses among spectators with the learned potential PET-MAD (86 atoms): 368 s on 16 vCPUs (AMD EPYC).", "r²SCAN+rVV10 single point on a slab in our DFT code, with a search for lower electronic states, 2 runs (84 to 86 atoms): 206 to 462 s each on 16 vCPUs (AMD EPYC, Intel Xeon).", "optB88-vdW single point on a slab in our DFT code, with a search for lower electronic states, 2 runs (84 to 86 atoms): 66 to 70 s each on 16 vCPUs (AMD EPYC).", "RPBE single point on a slab in our DFT code, with a search for lower electronic states, 2 runs (84 to 86 atoms): 57 to 138 s each on 16 vCPUs (AMD EPYC, Intel Xeon).", "rev-vdW-DF2 force constants of an adsorbate by finite differences in our DFT code (86 atoms): 155 s on 16 vCPUs (AMD EPYC)."]}